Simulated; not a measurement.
{"material": "amorphous Si₄₈H₂₈C₁₈N₆ at 1.951 g/cm³", "nominal_atomic_percent": {"C": 18.0, "H": 28.0, "N": 6.0, "Si": 48.0}, "how_its_cells_were_made": "Learned potentials (NEPs) cooled 6 melts of about 123 atoms (starting temperature 2900 to 3200 K) at 6.4 to 7.1 K/ps, at the stated density. Of several coolings of each, the amorphous one of lowest energy was annealed by the learned potential PET-MAD. The amorphous ones were 3 from NEP89 and 2 from the NEP fitted to PBEsol. VASP, in r²SCAN+rVV10 without spin, then relaxed each glass's atoms at 0 K. Springs hindered gas molecules from forming while it was hot. The density is an input. So fast a quench leaves far more dangling bonds than a real film has, and the composition may really crystallise or unmix.", "caution": "Some of these results are doubtful; see the notes after them.", "remarks": ["Some of these results are doubtful; see the notes after them."], "cell": "Number 5 of 5. One cell's values scatter about the glass's.", "atoms_in_the_cell": {"C": 22, "H": 34, "N": 8, "Si": 59}, "structure": {"method": "A learned potential's quench, last relaxed in r²SCAN+rVV10 by our DFT code.", "cubic_cell_side_angstrom": 12.073, "positions_angstrom": {"C": [[2.36, 8.42, 1.54], [8.01, 5.3, 5.03], [9.15, 3.81, 2.55], [8.76, 2.32, 5.37], [10.3, 7.31, 5.52], [0.58, 11.54, 2.05], [1.16, 6.01, 4.17], [4.26, 4.53, 1.54], [10.26, 2.81, 7.91], [11.52, 2.4, 8.69], [7.64, 1.53, 6.08], [10.99, 4.11, 5.07], [1.99, 3.31, 5.02], [6.46, 2.7, 3.62], [4.32, 11.73, 1.8], [1.85, 2.2, 4.26], [6.24, 8.25, 2.39], [7.01, 8.86, 3.55], [11.79, 1.14, 5.91], [0.78, 11.51, 3.42], [10.7, 1.47, 3.39], [0.83, 8.45, 1.47]], "H": [[3.81, 4.38, 2.52], [2.72, 7.45, 1.89], [2.08, 5.77, 3.63], [7.89, 6.08, 4.26], [6.97, 2.15, 6.67], [5.17, 8.41, 2.49], [2.76, 1.64, 3.98], [1.3, 6.96, 4.66], [5.35, 11.38, 1.85], [3.8, 11.51, 2.73], [0.48, 7.69, 0.76], [6.86, 9.94, 3.61], [0.37, 6.13, 3.41], [9.44, 2.11, 8.16], [5.25, 4.97, 1.65], [2.75, 9.19, 2.21], [3.63, 5.18, 0.94], [6.4, 7.17, 2.32], [4.31, 0.74, 1.63], [4.35, 3.56, 1.04], [10.82, 7.32, 4.56], [6.37, 2.69, 2.53], [9.1, 6.67, 2.41], [8.08, 8.7, 3.46], [0.39, 8.18, 2.43], [4.51, 6.25, 4.16], [5.54, 3.13, 4.04], [1.36, 8.81, 4.05], [6.56, 8.69, 1.44], [3.81, 11.24, 0.97], [6.69, 8.44, 4.52], [9.34, 7.82, 5.32], [11.2, 1.82, 9.58], [2.8, 8.61, 0.55]], "N": [[9.05, 2.7, 1.55], [10.22, 9.1, 7.93], [10.73, 10.55, 10.34], [8.67, 11.44, 8.35], [11.39, 11.61, 7.87], [11.76, 10.01, 5.66], [6.58, 11.04, 6.51], [9.4, 11.61, 5.6]], "Si": [[6.11, 9.86, 7.71], [0.29, 1.0, 7.7], [11.54, 5.3, 0.69], [9.2, 0.8, 4.34], [8.58, 11.63, 1.02], [1.12, 10.13, 4.67], [1.6, 0.5, 10.99], [11.03, 11.52, 6.16], [11.26, 3.26, 11.6], [9.48, 4.55, 8.03], [1.32, 8.16, 9.86], [0.31, 1.1, 4.17], [7.0, 7.68, 7.68], [7.11, 4.33, 8.28], [2.63, 1.19, 8.24], [10.23, 10.69, 8.69], [0.01, 6.09, 10.62], [8.03, 3.62, 4.14], [6.8, 1.0, 4.36], [9.89, 10.1, 11.85], [9.35, 5.45, 1.57], [10.47, 2.58, 6.06], [5.74, 2.41, 8.57], [0.37, 3.88, 9.54], [3.67, 11.89, 9.88], [7.99, 9.0, 10.65], [7.35, 10.86, 9.4], [3.34, 7.75, 6.76], [8.91, 3.0, 11.87], [9.85, 6.05, 9.8], [8.3, 5.21, 11.5], [3.3, 10.15, 5.98], [5.24, 11.72, 5.58], [5.98, 0.61, 10.06], [11.25, 8.57, 6.6], [3.84, 10.13, 8.32], [0.55, 3.44, 1.69], [4.47, 5.89, 5.61], [6.69, 5.7, 6.38], [0.89, 5.28, 7.61], [9.78, 5.47, 5.8], [2.92, 4.31, 8.1], [4.42, 1.62, 6.76], [1.09, 7.6, 7.58], [9.06, 8.04, 8.76], [2.3, 2.7, 10.11], [0.31, 1.04, 0.91], [3.57, 3.68, 5.95], [0.69, 4.62, 5.36], [6.25, 5.32, 10.28], [4.37, 3.82, 9.88], [10.83, 3.39, 3.31], [8.1, 11.89, 6.73], [0.11, 10.08, 0.89], [0.42, 10.43, 10.63], [10.07, 1.22, 1.66], [7.64, 1.02, 11.62], [3.66, 7.96, 9.15], [5.98, 7.59, 9.84]]}}, "density": {"method": "It's an input.", "g_per_cm3": 1.95}, "pressure": {"method": "The static pressure at that density, in r²SCAN+rVV10 by our DFT code.", "known_error": "It was within 1.5 GPa of VASP's in 19 films. It depends on the quench, and isn't a prediction of a deposited film's stress.", "gpa": -1.9}, "thermal_conductivity": {"method": "Calculated by the harmonic theory of Allen and Feldman, in r²SCAN+rVV10 without spin, by our plane-wave PAW DFT code. That relaxed the cell's atoms again at its volume, to 0.003 eV/Å, and found its force constants by perturbation theory, at 500 eV and the k-point (¼, ¼, ¼). They were interpolated to 4×4×4 wavevectors. The long-ranged forces of the Born charges are left out in this cell, where the filled and empty levels at that k-point, which may be a defect's, lie within 0.5 eV, and the levels there are smeared by 0.05 eV. A mode's diffusivity sums its couplings to the others by the heat flux, and we gave that sum's delta function a Gaussian's standard deviation of 1.2 meV, which is four spacings of the lower half of the modes. The modes have Bose–Einstein statistics, and the structure is frozen at every temperature. Anharmonicity, the long free paths of sound waves, any electrons' heat and a film's interfaces are left out.", "known_error": "It failed its check, and can read far too low. For 17 films of silicon nitride, silicon and carbon at room temperature, it gave a median 0.7 of the measured value, and 0.4 to 1.0 for eight in ten. It told them apart no better than one constant does. Hydrogenated silicon came out at a third of the measured value, and a bulk diamond-like carbon at under a tenth. Three carbon films read 0.8 to 1.5 at room temperature, and 0.4 to 0.9 at 100 K.", "at_300_k_w_per_m_k": 0.514, "along_x_y_and_z_at_300_k_w_per_m_k": [0.564, 0.55, 0.427], "by_temperature_w_per_m_k": {"100 K": 0.294, "150 K": 0.394, "200 K": 0.454, "250 K": 0.49, "300 K": 0.514, "400 K": 0.54, "500 K": 0.554, "600 K": 0.562}}, "notes_on_the_results": {"caution": ["Some or all of this glass's cells have partly unmixed, into domains about as wide as a cell. So the values can depend on the cell's size, and needn't be a uniform glass's."], "remarks": ["1 of the 6 melts ended with crystallites or stacked layers, and is left out.", "The cells together hold free molecules, which a real film might lose: 2 C2H6, 3 CH4."]}, "run_times": ["r²SCAN+rVV10 relaxation, perturbation theory and Allen–Feldman sums in our DFT code (123 atoms): 1,852 s on 16 vCPUs (AMD EPYC)."]}